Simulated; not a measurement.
{"formula": "Mo2Pt9Cu", "space_group": "P4/mmm", "property": "magnetocrystalline anisotropy and orbital moments", "method": {"name": "r²SCAN with spin–orbit coupling, in the projected form, by second variation, summed by tetrahedra", "program": "dft", "known_error": "On 20 ferromagnetic metals in our tests, given their measured structures and orders, it had the measured easy direction for 16 and the anisotropy constant within a factor of two for 10, but another order can reverse its sign. r²SCAN has no unique form for spins that can tilt. On 60 random magnets with small cells, in the DFT code but with smearing, older PAW data and coarser k-meshes, the spin–orbit part in its multicollinear form, which we trust less, differed from the projected form's by a median of 21%, and had the other sign for 6. In the projected form, second variation came within 10% of self-consistent runs for 56 of the 58 of those that had both."}, "notes": ["With so heavy an element, second variation can be a third off a self-consistent result.", "The anisotropy is for 0 K, and includes the dipolar energy. We haven't tested the orbital moments against measurements.", "An element's sites are numbered as they come in the structure.", "The remaining notes are on the crystal's structure and ground state.", "r²SCAN can give a metal moments that are too large, or that the real one lacks, and can choose the wrong order."], "caution": "The crystal's structure or ground state is in some doubt; see the notes after the results.", "values": {"anisotropy_constant_MJ_per_m3": -1.05, "anisotropy_energy_meV_per_magnetic_atom": -0.59, "easy_plane_at_right_angles_to": "c", "direction_is_clear_of_the_k_point_error": true, "orbital_moments_μB": {"spins along c": {"Mo": 0.024, "Pt2": -0.011, "Pt3": -0.021, "Pt4": -0.016}, "spins along a": {"Mo": 0.019, "Pt2": -0.001, "Pt3": -0.024, "Pt4": -0.007}}}, "structure": {"cell": {"a": 3.924, "c": 11.702}, "sites": [["Mo", "2g", 0, 0, 0.3238], ["Pt", "1c", 0.5, 0.5, 0], ["Pt", "2e", 0, 0.5, 0.5], ["Pt", "2h", 0.5, 0.5, 0.3333], ["Pt", "4i", 0, 0.5, 0.1663], ["Cu", "1a", 0, 0, 0]], "relaxed_in": "r²SCAN", "starting_structure": "a calculated one from the Alexandria database"}, "ground_state": {"method": "r²SCAN", "program": "dft", "energy_above_hull_meV_per_atom": 65, "magnetic_order": "antiferromagnetic", "kind_of_order_is_decided_in_this_method": false}, "notes_on_the_results": {"notes": ["In the calculated order, spins are parallel out to 6.91 Å, and opposed in all of the Mo–Mo pairs at 7.58 Å and in none at 7.85 Å. The real crystal's pattern can be another.", "Spin–orbit coupling is added to the collinear state by second variation. In r²SCAN the spin moments within atomic spheres are Mo ±0.82, Pt2 ±0.04 μB.", "The spins lie in the plane at right angles to c. Along c they cost 0.59 meV per magnetic atom more, so K = −1.05 MJ/m³, to within about 0.16 from the k-points and how they are summed.", "In meV per magnetic atom, the energy along a less that along c is made of −0.41 from spin–orbit coupling in second variation with smearing, −0.18 from removing the smearing and −0.01 from the dipolar fields between the atoms (without a sample's shape). Half the change in each element's spin–orbit energy is Mo −0.14, Pt −0.39, Cu +0.01. That splits what two elements cause together equally between them, and would add up to the first part if second order were exact.", "Orbital moments are means over a site's atoms, projected on orthogonalised (Löwdin) atomic orbitals, in second variation, and positive where parallel to the atom's spin.", "The dipolar part is summed over the spin density of the run without spin–orbit coupling. It leaves out each atom's field on itself, taking an atom to be all the points that lie nearest to it.", "In its projected form, r²SCAN sees the spin density only along the direction that is being tested, so a tilt of the spins away from that direction has no exchange field.", "The finest k-mesh has 2,646 points. The directions' energies are summed on it by tetrahedra, which have no smearing but converge more slowly with the k-mesh. The density, the spin and orbital moments and the elements' shares have a Gaussian smearing of 0.1 eV. The PAW data and the cutoff, of 627 eV, are the defaults of the DFT code.", "The remaining notes are on the crystal's structure and ground state.", "The magnetic order is undecided, since the lowest states are too close to rank with confidence."]}, "run_times": {"this_property": ["r²SCAN single point (24 atoms, 98 k-points, spin-polarised): 52 s on 8 vCPUs (Intel Xeon).", "NumPy and SciPy, dipolar sum over the spin density: 15 s on 8 vCPUs (Intel Xeon).", "r²SCAN single point with force-theorem magnetic anisotropy, continued from the converged state, 3 runs (24 atoms, 98 k-points, spin-polarised): from 2.6 min to 14 min (2,646-point k-mesh for the non-self-consistent bands) on 8 vCPUs (Intel Xeon), summing to 24 min.", "Together these used 3.4 vCPU-hours."]}}